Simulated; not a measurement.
{"material": "Hf0.5Zr0.5O2 with Y on 3.12% of the cation sites and H on 1.56% of the anion sites, stress-free", "series": ["Hf0.5Zr0.5O2 with 1 Y on cation sites and 1 X on anion sites, in a cell of 32 formula units, stress-free: the element X changes", "Hf0.5Zr0.5O2 with 1 X on cation sites and 1 H on anion sites, in a cell of 32 formula units, stress-free: the element X changes", "Fluorite oxides with 1 Y on cation sites and 1 H on anion sites, in a cell of 32 formula units, stress-free: the host changes", "Hf0.5Zr0.5O2 with n Y on cation sites and n H on anion sites, in a cell of 32 formula units, stress-free: the number n changes"], "method": "Plane-wave PAW DFT in our DFT code, with static nuclei, in a neutral periodic cell of 32 formula units, Zr16Hf15YO63H. Structures were searched with the learned potential PET-MAD, which also proposed the steps, and relaxed on r²SCAN+rVV10's forces at the k-point (¼, ¼, ¼). Values in r²SCAN, PBEsol and LDA are each relaxed again in that functional, on its own lattice, and HSE06's are single points on the r²SCAN+rVV10 structures. Energies, gaps and charges are taken on four k-points that include Γ, after a search for lower electronic states, which also tries spin in the main method, and in the others if the gap is narrow. A gap is between the last filled and the first empty level there, a defect's included. The smooth cutoff is centred at 570 eV, or 510 eV in HSE06. The cell's edges are free and its angles held, but for the monoclinic phase's own. The polar phase's long axis is a, its polar and spacer layers alternate along b, and its polar axis is c. Space groups are those of the pure oxides. Each phase was tested for a plateau by relaxing its atoms further, towards 0.001 eV/Å, and then its cell if they moved, and any fall of over 0.5 meV per formula unit was kept. The cations are in one fixed quasi-random arrangement. Coordinations are Hoppe's effective ones, with their weighted bond lengths. PET-MAD tried each compensating vacancy or guest anion on each site in turn, separately in each stress-free phase. The search for the tetragonal phase leans against forms in which Hf and Zr lose their eighth bond, and of two searches for a sevenfold phase, one that keeps it whole is preferred to one that half collapses. Two cells' levels are lined up by the mean electrostatic potential at their O atoms. There is no vibrational, surface or interface energy.", "known_errors": ["The checks against measurements give mean differences, for r²SCAN+rVV10 unless another method is named. Our marks were set beforehand. A value's is in brackets, and changes between compositions or stresses have to be within 50% of their size, with 80% going the right way.", "The polar phase's lattice constants, against measured ones of HfO2 with Ce, Y or Zr and of ZrO2: 0.6% off on 16 values (mark 1%). This met our marks.", "The HSE06 gap, against a film of Hf0.5Zr0.5O2: 6% too high on 1 value (mark 10%). This met our marks.", "The tetragonal phase's energy over the monoclinic's at 0 K, against the heats of that change in hot HfO2 and ZrO2: 28% too high on 2 values (mark 30%); the change is 98% off. This missed our marks.", "Whether the dopants with which one lab found a high remanent polarisation (Y, La, Sr, Ba, Nd, Sm and Er) favour polar over monoclinic HfO2, at 6.25%, more than those with a low one (Al, Ga, In, Mg, Co and Ni): 42 of 42 pairs go the right way. This met our marks. The order within either group wasn't tested.", "Which way HfO2's phases move with more Y, Sr, Ba, Mg or Ce, against experiment: 5 of 6 go the right way. This met our marks. The wrong one is Mg's.", "Other dopants weren't checked, nor the effects of vacancies or strain.", "VASP's r²SCAN+rVV10 differs by 6% on 23 energies (of 36 meV per formula unit on average).", "In undoped crystals, on 33 energies (of 47 meV per formula unit on average), the differences from the RPA are 6% for r²SCAN+rVV10, 33% for r²SCAN, 13% for PBEsol, 35% for LDA and 50% for HSE06.", "A doped cell's stress-free phases are searched twice, the second time harder. So a lower form may remain.", "Another quasi-random arrangement of the dopants changed 84 energies between phases by 24% on average, and 28 meV per formula unit at most."], "doubts": ["Some of these results are doubtful; see the notes after them."], "energy_over_the_polar_phase_meV_per_formula_unit": {"monoclinic (P2₁/c)": {"r²SCAN+rVV10": -35.2, "r²SCAN": -52.0, "PBEsol": -52.7, "LDA": -40.4, "HSE06": -62.7, "methods_agree_on_the_sign": "yes"}, "antipolar orthorhombic (Pbca)": {"r²SCAN+rVV10": -13.7, "r²SCAN": -10.0, "PBEsol": -11.2, "LDA": -13.0, "HSE06": -7.6, "methods_agree_on_the_sign": "yes"}, "tetragonal (P4₂/nmc)": {"r²SCAN+rVV10": 48.6, "r²SCAN": 51.5, "PBEsol": 45.4, "LDA": 33.3, "HSE06": 49.8, "methods_agree_on_the_sign": "yes"}, "non-polar orthorhombic (Pbcn)": {"r²SCAN+rVV10": 95.9, "r²SCAN": 56.5, "PBEsol": 93.8, "HSE06": 33.1, "methods_agree_on_the_sign": "yes among these, but there is no value in LDA"}}, "lowest_of_these": {"r²SCAN+rVV10": "monoclinic", "r²SCAN": "monoclinic", "PBEsol": "monoclinic", "LDA": "monoclinic", "HSE06": "monoclinic"}, "changes": {"from": "Hf0.5Zr0.5O2, stress-free", "the monoclinic (P2₁/c) phase's energy over the polar phase's, in meV per formula unit": {"r²SCAN+rVV10": 3.7, "r²SCAN": 3.7, "PBEsol": 3.7, "LDA": 3.8, "HSE06": 2.9, "methods_agree_on_the_sign": "yes"}, "the antipolar orthorhombic (Pbca) phase's energy over the polar phase's, in meV per formula unit": {"r²SCAN+rVV10": 3.1, "r²SCAN": 3.0, "PBEsol": 2.8, "LDA": 2.9, "HSE06": 2.9, "methods_agree_on_the_sign": "yes"}, "the tetragonal (P4₂/nmc) phase's energy over the polar phase's, in meV per formula unit": {"r²SCAN+rVV10": -5.3, "r²SCAN": -4.9, "PBEsol": -5.1, "LDA": -5.9, "HSE06": -4.4, "methods_agree_on_the_sign": "yes"}, "the non-polar orthorhombic (Pbcn) phase's energy over the polar phase's, in meV per formula unit": {"r²SCAN+rVV10": 7.6, "r²SCAN": 10.0, "PBEsol": 8.3, "HSE06": 13.6, "methods_agree_on_the_sign": "yes among these, but there is no value in LDA"}, "the polar phase's gap, in eV": {"r²SCAN+rVV10": -0.03, "r²SCAN": -0.03, "PBEsol": -0.03, "LDA": -0.03, "HSE06": -0.05, "methods_agree_on_the_sign": "too close to tell"}, "the polar phase's last filled and first empty levels, in eV": {"HSE06": [0.0, -0.05]}}, "phases": {"polar orthorhombic (Pca2₁)": {"search": "PET-MAD relaxed 91 starts, of which 91 kept this phase, and r²SCAN+rVV10 refined 11.", "r²SCAN+rVV10": {"a_b_c_A": [5.255, 5.047, 5.074], "volume_per_cation_site_A3": 33.64, "by_element": {"Y": {"coordination": 6.9, "bond_A": 2.25, "bader_charge_e": 2.23}, "Hf": {"coordination": 6.8, "bond_A": 2.132, "bader_charge_e": 2.73}, "Zr": {"coordination": 6.7, "bond_A": 2.145, "bader_charge_e": 2.69}, "O": {"coordination": 3.4, "bond_A": 2.139, "bader_charge_e": -1.36}, "H": {"coordination": 3.0, "bond_A": 2.144, "bader_charge_e": -0.65}}, "mean_anion_shifts_from_fluorite_A": {"tetragonal_along_a": 0.352, "polar_along_c": 0.283, "antipolar_along_c": 0.279}, "rms_shift_from_the_pure_phase_A": 0.05}, "r²SCAN": {"a_b_c_A": [5.27, 5.059, 5.089]}, "PBEsol": {"a_b_c_A": [5.245, 5.042, 5.067]}, "LDA": {"a_b_c_A": [5.2, 5.005, 5.025]}, "gap_eV": {"r²SCAN+rVV10": 4.55, "r²SCAN": 4.55, "PBEsol": 4.0, "LDA": 4.02, "HSE06": 5.67}, "lowest_sites_found": [{"what": "H", "bonded_sites": ["Hf", "Y", "Zr"], "nearest_dopant_A": 2.0}]}, "monoclinic (P2₁/c)": {"search": "PET-MAD relaxed 91 starts, of which 91 kept this phase, and r²SCAN+rVV10 refined 12.", "r²SCAN+rVV10": {"a_b_c_A": [5.288, 5.121, 5.208], "angles_deg": [90.0, 90.0, 99.2], "volume_per_cation_site_A3": 34.81, "by_element": {"Y": {"coordination": 6.9, "bond_A": 2.241, "bader_charge_e": 2.21}, "Hf": {"coordination": 6.7, "bond_A": 2.127, "bader_charge_e": 2.72}, "Zr": {"coordination": 6.7, "bond_A": 2.14, "bader_charge_e": 2.68}, "O": {"coordination": 3.4, "bond_A": 2.137, "bader_charge_e": -1.35}, "H": {"coordination": 2.8, "bond_A": 2.127, "bader_charge_e": -0.64}}}, "r²SCAN": {"a_b_c_A": [5.323, 5.145, 5.204], "angles_deg": [90.0, 90.0, 99.4]}, "PBEsol": {"a_b_c_A": [5.292, 5.123, 5.195], "angles_deg": [90.0, 90.0, 99.6]}, "LDA": {"a_b_c_A": [5.238, 5.078, 5.163], "angles_deg": [90.0, 90.0, 99.5]}, "gap_eV": {"r²SCAN+rVV10": 4.34, "r²SCAN": 4.35, "PBEsol": 3.77, "LDA": 3.77, "HSE06": 5.43}, "last_filled_and_first_empty_levels'_shifts_from_the_polar_phase_eV": {"HSE06": [0.01, -0.23]}, "lowest_sites_found": [{"what": "H", "bonded_sites": ["Hf", "Y", "Zr"], "nearest_dopant_A": 2.0}]}, "antipolar orthorhombic (Pbca)": {"search": "PET-MAD relaxed 91 starts, of which 91 kept this phase, and r²SCAN+rVV10 refined 15.", "r²SCAN+rVV10": {"a_b_c_A": [5.244, 5.02, 5.076], "volume_per_cation_site_A3": 33.41, "by_element": {"Y": {"coordination": 6.9, "bond_A": 2.25, "bader_charge_e": 2.22}, "Hf": {"coordination": 6.9, "bond_A": 2.134, "bader_charge_e": 2.73}, "Zr": {"coordination": 6.8, "bond_A": 2.149, "bader_charge_e": 2.69}, "O": {"coordination": 3.4, "bond_A": 2.141, "bader_charge_e": -1.36}, "H": {"coordination": 3.0, "bond_A": 2.156, "bader_charge_e": -0.66}}}, "r²SCAN": {"a_b_c_A": [5.253, 5.034, 5.091]}, "PBEsol": {"a_b_c_A": [5.236, 5.014, 5.069]}, "LDA": {"a_b_c_A": [5.197, 4.976, 5.027]}, "gap_eV": {"r²SCAN+rVV10": 4.48, "r²SCAN": 4.47, "PBEsol": 3.92, "LDA": 3.94, "HSE06": 5.59}, "last_filled_and_first_empty_levels'_shifts_from_the_polar_phase_eV": {"HSE06": [-0.11, -0.19]}, "lowest_sites_found": [{"what": "H", "bonded_sites": ["Hf", "Hf", "Y"], "nearest_dopant_A": 2.0}]}, "tetragonal (P4₂/nmc)": {"search": "PET-MAD relaxed 91 starts, of which 91 kept this phase, and r²SCAN+rVV10 refined 18.", "r²SCAN+rVV10": {"a_b_c_A": [5.19, 5.071, 5.072], "volume_per_cation_site_A3": 33.38, "by_element": {"Y": {"coordination": 7.6, "bond_A": 2.269, "bader_charge_e": 2.23}, "Hf": {"coordination": 6.6, "bond_A": 2.138, "bader_charge_e": 2.73}, "Zr": {"coordination": 6.7, "bond_A": 2.154, "bader_charge_e": 2.69}, "O": {"coordination": 3.3, "bond_A": 2.15, "bader_charge_e": -1.36}, "H": {"coordination": 2.8, "bond_A": 2.152, "bader_charge_e": -0.64}}, "rms_shift_from_the_pure_phase_A": 0.06, "share_of_Hf_and_Zr_with_eight_bonds_of_those_that_vacancies_allow": 1}, "r²SCAN": {"a_b_c_A": [5.217, 5.082, 5.084]}, "PBEsol": {"a_b_c_A": [5.173, 5.063, 5.065]}, "LDA": {"a_b_c_A": [5.108, 5.023, 5.025]}, "gap_eV": {"r²SCAN+rVV10": 4.69, "r²SCAN": 4.72, "PBEsol": 4.06, "LDA": 3.95, "HSE06": 5.71}, "last_filled_and_first_empty_levels'_shifts_from_the_polar_phase_eV": {"HSE06": [0.05, 0.09]}, "lowest_sites_found": [{"what": "H", "bonded_sites": ["Hf", "Hf", "Y", "Zr"], "nearest_dopant_A": 2.1}]}, "non-polar orthorhombic (Pbcn)": {"search": "PET-MAD relaxed 91 starts, of which 91 kept this phase, and r²SCAN+rVV10 refined 13.", "r²SCAN+rVV10": {"a_b_c_A": [5.657, 4.982, 5.196], "volume_per_cation_site_A3": 36.61, "by_element": {"Y": {"coordination": 6.0, "bond_A": 2.232, "bader_charge_e": 2.24}, "Hf": {"coordination": 5.8, "bond_A": 2.08, "bader_charge_e": 2.73}, "Zr": {"coordination": 5.8, "bond_A": 2.094, "bader_charge_e": 2.7}, "O": {"coordination": 2.9, "bond_A": 2.089, "bader_charge_e": -1.36}, "H": {"coordination": 2.9, "bond_A": 2.137, "bader_charge_e": -0.66}}}, "r²SCAN": {"a_b_c_A": [5.717, 4.967, 5.227]}, "PBEsol": {"a_b_c_A": [5.671, 4.969, 5.194]}, "gap_eV": {"r²SCAN+rVV10": 4.97, "r²SCAN": 4.94, "PBEsol": 4.41, "HSE06": 6.08}, "last_filled_and_first_empty_levels'_shifts_from_the_polar_phase_eV": {"HSE06": [-0.29, 0.12]}, "lowest_sites_found": [{"what": "H", "bonded_sites": ["Hf", "Y", "Zr"], "nearest_dopant_A": 2.0}]}}, "r²SCAN+rVV10_structure_of_the_polar_phase": {"cell_A": [[10.509, 0.0, 0.0], [0.0, 10.095, 0.0], [0.0, 0.0, 10.148]], "fractional_positions": {"Y": "0.0121 0.0073 0.0031", "Hf": "0.0163 0.0097 0.4998; 0.9843 0.2403 0.7498; 0.0174 0.5078 0.4993; 0.9853 0.7408 0.2526; 0.2662 0.2416 0.5003; 0.2677 0.7421 0.5003; 0.4836 0.2427 0.2501; 0.4840 0.2409 0.7501; 0.5146 0.5074 0.0004; 0.5161 0.5087 0.5003; 0.4842 0.7419 0.2504; 0.7344 0.0106 0.7485; 0.7653 0.2425 0.9998; 0.7663 0.2416 0.5004; 0.7604 0.7378 0.0016", "Zr": "0.9851 0.2430 0.2509; 0.0146 0.5088 0.0008; 0.9857 0.7372 0.7430; 0.2348 0.0087 0.2519; 0.2333 0.0094 0.7492; 0.2648 0.2406 0.9988; 0.2359 0.5092 0.2500; 0.2344 0.5070 0.7505; 0.2665 0.7419 0.9999; 0.5165 0.0091 0.0000; 0.5162 0.0102 0.4988; 0.4847 0.7419 0.7494; 0.7360 0.0115 0.2479; 0.7342 0.5083 0.2514; 0.7338 0.5067 0.7502; 0.7651 0.7428 0.5007", "O": "0.1355 0.1469 0.1288; 0.1171 0.1456 0.3774; 0.1320 0.1454 0.6235; 0.1210 0.1519 0.8714; 0.0657 0.4132 0.1823; 0.1831 0.4102 0.4321; 0.0649 0.4107 0.6805; 0.1847 0.4136 0.9339; 0.1338 0.6466 0.1265; 0.1174 0.6457 0.3768; 0.1343 0.6447 0.6241; 0.1125 0.6449 0.8754; 0.0716 0.9069 0.1936; 0.1858 0.9127 0.4387; 0.0623 0.9123 0.6834; 0.1851 0.9043 0.9245; 0.3853 0.1065 0.1254; 0.3676 0.1086 0.3756; 0.3840 0.1076 0.6247; 0.3680 0.1047 0.8747; 0.3173 0.3406 0.1815; 0.4328 0.3418 0.4304; 0.3155 0.3387 0.6809; 0.4338 0.3407 0.9285; 0.3860 0.6058 0.1259; 0.3675 0.6073 0.3757; 0.3837 0.6053 0.6243; 0.3660 0.6056 0.8756; 0.3202 0.8408 0.1804; 0.4341 0.8410 0.4290; 0.3169 0.8395 0.6792; 0.4374 0.8396 0.9309; 0.6322 0.1477 0.1248; 0.6176 0.1473 0.3747; 0.6338 0.1462 0.6252; 0.6161 0.1444 0.8746; 0.5653 0.4112 0.1804; 0.6829 0.4107 0.4322; 0.5647 0.4099 0.6805; 0.6829 0.4114 0.9319; 0.6336 0.6460 0.1262; 0.6153 0.6457 0.3764; 0.6338 0.6434 0.6263; 0.6144 0.6436 0.8774; 0.5705 0.9089 0.1802; 0.6851 0.9115 0.4296; 0.5674 0.9112 0.6803; 0.6917 0.9103 0.9295; 0.8775 0.1155 0.1294; 0.8677 0.1062 0.3774; 0.8832 0.1051 0.6245; 0.8618 0.1109 0.8714; 0.8172 0.3460 0.1771; 0.9317 0.3420 0.4310; 0.8157 0.3391 0.6796; 0.9325 0.3422 0.9278; 0.8833 0.6105 0.1242; 0.8672 0.6071 0.3751; 0.8841 0.6035 0.6233; 0.8640 0.6131 0.8746; 0.8253 0.8475 0.1678; 0.9338 0.8403 0.4314; 0.8168 0.8396 0.6836", "H": "0.9294 0.8280 0.9209"}}, "notes_on_the_results": {"doubts": ["In LDA, the Pbcn phase relaxed to a structure nearer to the polar phase. It ended 0.05 Å rms from the pure polar phase, with 0 atoms over 0.7 Å from its sites, and 3% of the way to another variant of it."]}, "run_times": ["one phase's search with PET-MAD, and its r²SCAN+rVV10 relaxations in our DFT code, 10 runs (96 atoms): 476 to 1,269 s each on 8 vCPUs (AMD EPYC, AMD EPYC 9755, Intel Xeon).", "tighter r²SCAN+rVV10 relaxations of the phases in our DFT code, 5 runs (96 atoms): 53 to 80 s each on 8 vCPUs (AMD EPYC 9755).", "r²SCAN+rVV10 single points in our DFT code, with a search for lower electronic states and Bader charges (96 atoms): 1,830 s on 8 vCPUs (AMD EPYC 9755).", "the phases, bands and saddle relaxed again in r²SCAN, in our DFT code, with steps from PET-MAD (96 atoms): 1,829 s on 8 vCPUs (AMD EPYC 9755).", "tighter r²SCAN relaxations of the phases in our DFT code (96 atoms): 346 s on 8 vCPUs (AMD EPYC 9755).", "r²SCAN single points in our DFT code, with a search for lower electronic states (96 atoms): 1,040 s on 8 vCPUs (AMD EPYC 9755).", "the phases, bands and saddle relaxed again in PBEsol, in our DFT code, with steps from PET-MAD (96 atoms): 2,197 s on 8 vCPUs (AMD EPYC 9755).", "tighter PBEsol relaxations of the phases in our DFT code (96 atoms): 203 s on 8 vCPUs (AMD EPYC 9755).", "PBEsol single points in our DFT code, with a search for lower electronic states (96 atoms): 241 s on 8 vCPUs (AMD EPYC 9755).", "the phases, bands and saddle relaxed again in LDA, in our DFT code, with steps from PET-MAD (96 atoms): 3,391 s on 8 vCPUs (AMD EPYC 9755).", "tighter LDA relaxations of the phases in our DFT code (96 atoms): 166 s on 8 vCPUs (AMD EPYC 9755).", "LDA single points in our DFT code, with a search for lower electronic states (96 atoms): 153 s on 8 vCPUs (AMD EPYC 9755).", "HSE06 single points in our DFT code, with a search for lower electronic states, 2 runs (96 atoms): 74 to 95 s each on one H100.", "r²SCAN+rVV10 single points in our DFT code, with a search for lower electronic states (96 atoms): 261 s on 8 vCPUs (AMD EPYC 9755)."]}